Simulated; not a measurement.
{"formula": "BaAcPSe", "space_group": "R3m", "property": "relaxed structure and formation energy", "method": {"name": "r²SCAN+rVV10", "program": "dft", "known_error": "On compounds with a large volume per atom in our tests, it missed measured formation enthalpies by 0.06 eV per atom and volumes by 1.7% on average."}, "notes": ["A learned potential took the relaxation's first steps, and DFT finished it. No distortion of lower symmetry was looked for, except any that an order of spins or orbitals brings, so the crystal may be unstable against one.", "The values with spin–orbit coupling rest on a further run, with no atom moved. All the others leave it out.", "The hull is built from a list of measured and predicted phases of these elements, in the same method. Most of those were relaxed by a learned potential and then loosely by DFT, which in a few left the potential's cell as it was.", "The formation energy is relative to bcc Ba, fcc Ac, black P (measured enthalpies usually start from red P or else from white P, which lies higher) and trigonal Se.", "Our list of phases has no other structure of this formula, so none was compared.", "Actinium has no stable isotope, so this crystal is radioactive.", "The gap in r²SCAN+rVV10 is typically 20 to 30% too narrow, by our tests."], "structure": {"cell": {"a": 4.537, "c": 22.641}, "sites": [["Ba", "3a", 0, 0, 0], ["Ac", "3a", 0, 0, 0.4907], ["P", "3a", 0, 0, 0.754], ["Se", "3a", 0, 0, 0.2421]], "relaxed_in": "r²SCAN+rVV10", "before_relaxation": {"source": "a calculated one from the Alexandria database", "space_group": "R3m", "cell": {"a": 4.556, "c": 22.828}, "sites": [["Ba", "3a", 0, 0, 0], ["Ac", "3a", 0, 0, 0.4902], ["P", "3a", 0, 0, 0.754], ["Se", "3a", 0, 0, 0.2409]]}}, "values": {"formation_energy_eV_per_atom": -2.006, "energy_above_hull_meV_per_atom": 65, "cohesive_energy_eV_per_atom": 5.08, "band_gap_eV": 1.23, "gap_is_direct": false, "least_direct_gap_eV": 1.25, "density_g_per_cm3": 5.85, "volume_Å3_per_atom": 33.63, "magnetic_order": "none", "formation_energy_with_spin_orbit_eV_per_atom": -2.004, "band_gap_with_spin_orbit_eV": 1.17, "least_direct_gap_with_spin_orbit_eV": 1.18, "dimensions_of_bonding": 3, "is_polar": true, "nearest_neighbours_Å": {"Ac–P": 3.06, "Ac–Se": 3.25, "Ba–P": 3.28}, "neighbours": {"Ba": "3 P at 3.28 Å and 3 Se at 3.34 Å [BaP₃Se₃ octahedron, angles 86 to 93°]", "Ac": "3 P at 3.06 Å and 3 Se at 3.25 Å [AcP₃Se₃ octahedron, angles 88 to 96°]", "P": "3 Ac at 3.06 Å and 3 Ba at 3.28 Å", "Se": "3 Ac at 3.25 Å and 3 Ba at 3.34 Å"}, "lowest_mixture_of_other_formulas": [{"formula": "AcP", "space_group": "Fm-3m", "share_of_atoms": 0.5, "formation_energy_eV_per_atom": -1.746, "structure_is_by_analogy": true}, {"formula": "BaSe", "space_group": "Fm-3m", "share_of_atoms": 0.5, "formation_energy_eV_per_atom": -2.395, "structure_is_from": "the Materials Project"}], "energy_above_that_mixture_meV_per_atom": 65}, "notes_on_the_results": {"notes": ["Through its 3 P and 3 Se, Ba shares edges with 6 Ba and 6 Ac, and corners with 6 Ac. Through its 3 P and 3 Se, Ac shares edges with 6 Ba and 6 Ac, and corners with 6 Ba.", "No moments survive from a start with parallel spins.", "The band gap is indirect, from Γ to the zone-boundary point k = (0, 0.5, 1). The least direct gap lies at the zone-boundary point k = (0, 0.5, 1). Here k is in the reciprocal axes of the conventional cell."]}, "run_times": {"relaxation_and_ground_state": ["The learned potential PET-MAD, first guess at the structure, which DFT may not use (4 atoms): 18 s on 4 vCPUs (AMD EPYC).", "r²SCAN+rVV10 single point, 3 runs (4 atoms): from 17 s (49 k-points) to 43 s (64 k-points, spin-polarised) on 4 vCPUs (Intel Xeon), summing to 84 s.", "r²SCAN+rVV10 relaxation (4 atoms, 64 k-points, 5 steps): 59 s on 4 vCPUs (Intel Xeon).", "r²SCAN+rVV10 single point with band energies, 2 runs (4 atoms, 64 k-points): 18 s (bands at 8 k-points) and 25 s (bands at 68 k-points) on 4 vCPUs (Intel Xeon).", "r²SCAN+rVV10+SOC single point with band energies (4 atoms, 49 k-points, bands at 8 k-points): 40 s on 4 vCPUs (Intel Xeon).", "Together these used 16 vCPU-minutes."]}}